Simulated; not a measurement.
{"formula": "Sc2IrCu", "space_group": "P4/mmm", "property": "orbital make-up of the electronic states", "method": {"name": "r²SCAN, with Löwdin's projections of the states", "program": "our DFT code", "known_error": "In our tests on 61 crystals, our DFT code and VASP agreed within 0.05 eV on a centre and 1 point on a share nine times in ten, but another choice of orbitals often changes a share by 10 to 60% of itself, and typically moves a centre by 0.1 eV, or by 0.3 for an early metal's d and 0.7 for a metal's p."}, "notes": ["Our DFT code projects the states on free atoms' orbitals, made orthogonal by Löwdin's method, and our own script averages over energy, so counts and shares are approximate.", "A shell's centre is the mean energy of the middle 80% of its filled states, over all its element's atoms, and its marks are the means around their 10% and 90% points. Its count includes its share of the bonds, so a formally empty shell has one too.", "Energies are from the Fermi level, and states are counted down to −12 eV, or −17 for Sc 3d. A shell may have gaps between its marks, so its centre is a mean and needn't be a level. Weight in a distant band can pull a mark far out, and the centre too.", "Densities of states are of both spins, and are converged to about 5%, except beside narrow peaks and in dips. Those at the Fermi level are averaged over about 0.1 eV, so beside a steep edge they take in its tail.", "The rest of the states lies in shells that aren't named, such as most elements' outer s, or in no orbital, as between the atoms. Most metals' empty p shells aren't projected on, so their neighbours' counts and shares take in part of that weight.", "The d shell of Sc is wide enough to take in part of the neighbours' states, so its weight in the filled states and at the Fermi level can be too high.", "These states are calculated without spin–orbit coupling, which would split Ir 5d."], "values": {"filled_shells": {"Sc 3d": {"electrons_per_atom": 1.9, "centre_eV": -2.48, "lower_mark_eV": -4.5, "upper_mark_eV": -0.4}, "Ir 5d": {"electrons_per_atom": 8.1, "centre_eV": -3.0, "lower_mark_eV": -4.2, "upper_mark_eV": -1.9}, "Cu 3d": {"electrons_per_atom": 9.7, "centre_eV": -3.4, "lower_mark_eV": -4.0, "upper_mark_eV": -2.6}}, "states_at_the_fermi_level_per_eV_per_atom": 0.54, "mean_states_per_eV_per_atom_in_ranges_from_the_fermi_level": {"−1.5 to 0 eV": 0.44, "−0.3 to 0 eV": 0.52, "0 to 0.3 eV": 0.59, "0 to 1.5 eV": 0.63}, "shares_at_the_fermi_level_percent": {"Sc 3d": 51, "Ir 5d": 11, "Cu 3d": 6, "the rest": 32}, "states_at_the_fermi_level_per_eV_per_atom_of_its_element": {"Sc 3d": 0.55, "Ir 5d": 0.24, "Cu 3d": 0.13}}, "structure": {"cell": {"a": 4.587, "c": 3.179}, "sites": [["Sc", "2e", 0, 0.5, 0.5], ["Ir", "1a", 0, 0, 0], ["Cu", "1c", 0.5, 0.5, 0]], "relaxed_in": "r²SCAN", "starting_structure": "a calculated one from the Open Quantum Materials Database"}, "ground_state": {"method": "r²SCAN", "program": "our DFT code", "energy_above_hull_meV_per_atom": 22, "magnetic_order": "none"}, "notes_on_the_results": {"notes": ["Within 1.5 eV of the Fermi level the density of states, per eV and atom and averaged over about 0.1 eV, is highest (0.95) at the upper end of that range. Within 1.5 eV of the Fermi level it is lowest (0.33) at −1.15 eV.", "The remaining notes are on the crystal's structure and ground state.", "The crystal lies 22 meV per atom above another structure of this formula, one from the Materials Project in space group Fm-3m."]}, "run_times": {"this_property": ["Our DFT code, r²SCAN single point with density of states (4 atoms, 704 k-points, 4,116-point k-mesh for the density of states): 19 s on 4 vCPUs (AMD EPYC)."]}}